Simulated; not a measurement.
{"formula": "Ti2CuAl", "space_group": "P4/mmm", "property": "orbital make-up of the electronic states", "method": {"name": "r²SCAN, with Löwdin's projections of the states", "program": "our DFT code", "known_error": "In our tests on 61 crystals, our DFT code and VASP agreed within 0.05 eV on a centre and 1 point on a share nine times in ten, but another choice of orbitals often changes a share by 10 to 60% of itself, and typically moves a centre by 0.1 eV, or by 0.3 for an early metal's d and 0.7 for a metal's p."}, "notes": ["Our DFT code projects the states on free atoms' orbitals, made orthogonal by Löwdin's method, and our own script averages over energy, so counts and shares are approximate.", "A shell's centre is the mean energy of the middle 80% of its filled states, over all its element's atoms, and its marks are the means around their 10% and 90% points. Its count includes its share of the bonds, so a formally empty shell has one too.", "Energies are from the Fermi level, and states are counted down to −12 eV, or −17 for Ti 3d and Al 3p. A shell may have gaps between its marks, so its centre is a mean and needn't be a level. Weight in a distant band can pull a mark far out, and the centre too.", "Densities of states are of both spins, and are converged to about 5%, except beside narrow peaks and in dips. Those at the Fermi level are averaged over about 0.1 eV, so beside a steep edge they take in its tail.", "The rest of the states lies in shells that aren't named, such as most elements' outer s, or in no orbital, as between the atoms. Most metals' empty p shells aren't projected on, so their neighbours' counts and shares take in part of that weight.", "The remaining notes are on the crystal's structure and ground state.", "r²SCAN can give a metal moments that are too large, or that the real one lacks, and can choose the wrong order."], "caution": "The crystal's structure or ground state is in some doubt; see the notes after the results.", "values": {"filled_shells": {"Ti 3d": {"electrons_per_atom": 3.0, "centre_eV": -1.58, "lower_mark_eV": -4.1, "upper_mark_eV": -0.3}, "Cu 3d": {"electrons_per_atom": 9.6, "centre_eV": -3.38, "lower_mark_eV": -4.0, "upper_mark_eV": -2.4}, "Al 3p": {"electrons_per_atom": 2.5, "centre_eV": -3.09, "lower_mark_eV": -6.7, "upper_mark_eV": -1.0}}, "states_at_the_fermi_level_per_eV_per_atom": 0.55, "mean_states_per_eV_per_atom_in_ranges_from_the_fermi_level": {"−1.5 to 0 eV": 0.78, "−0.3 to 0 eV": 0.72, "0 to 0.3 eV": 0.58, "0 to 1.5 eV": 0.75}, "shares_at_the_fermi_level_percent": {"Ti 3d": 76, "Al 3p": 6, "Cu 3d": 6, "the rest": 12}, "states_at_the_fermi_level_per_eV_per_atom_of_its_element": {"Ti 3d": 0.83, "Cu 3d": 0.13, "Al 3p": 0.14}}, "structure": {"cell": {"a": 2.799, "c": 7.734}, "sites": [["Ti", "2g", 0, 0, 0.2371], ["Cu", "1c", 0.5, 0.5, 0], ["Al", "1d", 0.5, 0.5, 0.5]], "relaxed_in": "r²SCAN", "starting_structure": "a calculated one from the Alexandria database"}, "ground_state": {"method": "r²SCAN", "program": "our DFT code", "energy_above_hull_meV_per_atom": 50, "magnetic_order": "antiferromagnetic", "kind_of_order_is_decided_in_this_method": false}, "notes_on_the_results": {"notes": ["Within 1.5 eV of the Fermi level the density of states, per eV and atom and averaged over about 0.1 eV, is highest (1.04) at +0.55 eV. Within 1.5 eV of the Fermi level it is lowest (0.48) at −1.45 eV.", "The remaining notes are on the crystal's structure and ground state.", "The magnetic order is undecided, since the lowest states are too close to rank with confidence.", "In its magnetic order, a distortion strains the crystal by up to 0.6% and shifts atoms by up to 0.02 Å, which is averaged out in the structure that is given."]}, "run_times": {"this_property": ["Our DFT code, r²SCAN single point with density of states (16 atoms, 260 k-points, 1,242-point k-mesh for the density of states, spin-polarised): 53 s on 16 vCPUs (AMD EPYC)."]}}